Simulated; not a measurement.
{"formula": "Sc3TlB", "space_group": "Pm-3m", "property": "Raman spectrum", "method": {"name": "harmonic modes at Γ, from force constants by perturbation theory in r²SCAN", "program": "The DFT code, with our own scripts for the modes and their symmetries", "known_error": "In our tests on 8 metals, half of 23 measured Raman lines were met within 2.1%, but three were 13 to 15% off."}, "notes": ["The k-points can move a metal's low modes far: in our tests a denser mesh raised one by half in one metal, and made a large imaginary one real in another.", "The vibrations are calculated without spin–orbit coupling, which can shift them with such heavy atoms."], "values": {"lines_allowed_by_symmetry": 0, "strongest_line_cm-1": null, "strongest_line_percent_of_area": null, "strongest_line_efficiency_1e-9_per_cm_per_sr": 0, "total_efficiency_1e-9_per_cm_per_sr": 0, "lines": [], "optical_modes_by_where_symmetry_allows_them": {"infrared": "3T1u", "neither Raman nor infrared": "T2u"}}, "structure": {"cell": {"a": 4.674}, "sites": [["Sc", "3c", 0, 0.5, 0.5], ["Tl", "1a", 0, 0, 0], ["B", "1b", 0.5, 0.5, 0.5]], "relaxed_in": "r²SCAN", "starting_structure": "a calculated one from the Materials Project"}, "ground_state": {"method": "r²SCAN", "program": "dft", "energy_above_hull_meV_per_atom": 70, "magnetic_order": "none"}, "notes_on_the_results": {"notes": ["There is no first-order Raman line. Weaker scattering by pairs of phonons isn't calculated.", "A separate calculation of its harmonic spectrum, by frozen waves, found no imaginary mode at its own wavevectors."]}, "run_times": {"this_property": ["r²SCAN DFPT Γ-point phonons with their ground state (5 atoms, 864 k-points): 1.8 min on 16 vCPUs (Intel Xeon)."]}}